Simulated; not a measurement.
{"series": "O going under Ru(0001)", "what_changes": "the coverage", "about": "These values are gathered from the members' own records, and the series may have further members that aren't given here. A pair of members is compared in the methods that have both. The methods disagree on it if two put it in opposite orders, each by more than any stated margin, and it's otherwise too close to tell if one is within that margin. Signs are counted likewise. A percentage is null where the mean size is within the margin. Agreement between methods doesn't show that they're right.", "quantities": [{"quantity": "the shallow state's energy over that on the face, in eV", "methods_and_checks": ["Plane-wave PAW DFT in VASP 6.6.1, with its usual datasets at 450 eV. rev-vdW-DF2 made the structures, from the proposals of the learned potential PET-MAD. RPBE, BEEF-vdW and r²SCAN+rVV10 are single points on those, with all lengths scaled to each one's own lattice. The face is an ideal one, in a small cell with no other defect, and energies are electronic unless they say otherwise. The shallow zone is the first 2 to 3 Å under the face, and the deep one the next as many. The values are for one atom going under, while any others stay on the face. Our check against measurements, mostly quoted ones, had only lone atoms in pure metals, with no halogen and only two on a lattice site. It added the interstitials' zero-point energies. For the deepest H's energy against the enthalpy of solution in the bulk, in 14 cases (H), rev-vdW-DF2 was off by a mean 0.11 eV (24% of their mean size), and by 21% in the changes between them, which met our mark. The first figure is 42% in RPBE, 52% in BEEF-vdW and 23% in r²SCAN+rVV10. For the face's state against the deepest, beside the enthalpy of segregation, in 15 cases (C, S, Si and H), rev-vdW-DF2 was off by a mean 0.29 eV (23% of their mean size), and by 56% in the changes between them, which missed our mark. The first figure is 25% in RPBE, 25% in BEEF-vdW and 30% in r²SCAN+rVV10. Those on a lattice site were off by 0.70 eV (50%) and 0.75 eV (79%), against measurements that we had marked beforehand as weak. For the barriers against measured ones, most of which are of diffusion in the bulk and were set beside the inner hop's, in 15 cases (C, H, N and O), rev-vdW-DF2 was off by a mean 0.24 eV (18% of their mean size), and by 34% in the changes between them, which missed our mark. The first figure is 17% in RPBE, 19% in BEEF-vdW and 19% in r²SCAN+rVV10."], "members": [{"member": "1.7 on each nm²", "rev-vdW-DF2": 3.6, "RPBE": 3.69, "BEEF-vdW": 3.53, "r²SCAN+rVV10": 3.62}, {"member": "5.2 on each nm²", "rev-vdW-DF2": 3.11, "RPBE": 3.22, "BEEF-vdW": 3.07, "r²SCAN+rVV10": 3.1}, {"member": "10.5 on each nm²", "rev-vdW-DF2": 2.48, "RPBE": 2.58, "BEEF-vdW": 2.44, "r²SCAN+rVV10": 2.42}, {"member": "15.7 on each nm²", "rev-vdW-DF2": 2.3, "RPBE": 2.35, "BEEF-vdW": 2.32, "r²SCAN+rVV10": 2.42}], "agreement": {"margin": 0.05, "all methods": {"on_each_member's_sign": {"agree": 4, "disagree": 0}, "on_each_pair's_order": {"agree": 5, "disagree": 0, "too_close_to_tell": 1}}, "RPBE against rev-vdW-DF2": {"on_each_member's_sign": {"agree": 4, "disagree": 0}, "on_each_pair's_order": {"agree": 6, "disagree": 0}, "mean_difference": 0.0875, "mean_absolute_difference_as_percent_of_the_mean_size": 3.0, "mean_absolute_difference_in_changes_between_members_as_percent_of_their_mean_size": 4.2}, "BEEF-vdW against rev-vdW-DF2": {"on_each_member's_sign": {"agree": 4, "disagree": 0}, "on_each_pair's_order": {"agree": 6, "disagree": 0}, "mean_difference": -0.0325, "mean_absolute_difference_as_percent_of_the_mean_size": 1.5, "mean_absolute_difference_in_changes_between_members_as_percent_of_their_mean_size": 6.0}, "r²SCAN+rVV10 against rev-vdW-DF2": {"on_each_member's_sign": {"agree": 4, "disagree": 0}, "on_each_pair's_order": {"agree": 5, "disagree": 0, "too_close_to_tell": 1}, "mean_difference": 0.0175, "mean_absolute_difference_as_percent_of_the_mean_size": 1.8, "mean_absolute_difference_in_changes_between_members_as_percent_of_their_mean_size": 12.6}}}, {"quantity": "the deep state's energy over that on the face, in eV", "methods_and_checks": ["Plane-wave PAW DFT in VASP 6.6.1, with its usual datasets at 450 eV. rev-vdW-DF2 made the structures, from the proposals of the learned potential PET-MAD. RPBE, BEEF-vdW and r²SCAN+rVV10 are single points on those, with all lengths scaled to each one's own lattice. The face is an ideal one, in a small cell with no other defect, and energies are electronic unless they say otherwise. The shallow zone is the first 2 to 3 Å under the face, and the deep one the next as many. The values are for one atom going under, while any others stay on the face. Our check against measurements, mostly quoted ones, had only lone atoms in pure metals, with no halogen and only two on a lattice site. It added the interstitials' zero-point energies. For the deepest H's energy against the enthalpy of solution in the bulk, in 14 cases (H), rev-vdW-DF2 was off by a mean 0.11 eV (24% of their mean size), and by 21% in the changes between them, which met our mark. The first figure is 42% in RPBE, 52% in BEEF-vdW and 23% in r²SCAN+rVV10. For the face's state against the deepest, beside the enthalpy of segregation, in 15 cases (C, S, Si and H), rev-vdW-DF2 was off by a mean 0.29 eV (23% of their mean size), and by 56% in the changes between them, which missed our mark. The first figure is 25% in RPBE, 25% in BEEF-vdW and 30% in r²SCAN+rVV10. Those on a lattice site were off by 0.70 eV (50%) and 0.75 eV (79%), against measurements that we had marked beforehand as weak. For the barriers against measured ones, most of which are of diffusion in the bulk and were set beside the inner hop's, in 15 cases (C, H, N and O), rev-vdW-DF2 was off by a mean 0.24 eV (18% of their mean size), and by 34% in the changes between them, which missed our mark. The first figure is 17% in RPBE, 19% in BEEF-vdW and 19% in r²SCAN+rVV10."], "members": [{"member": "1.7 on each nm²", "rev-vdW-DF2": 4.23, "RPBE": 4.28, "BEEF-vdW": 4.18, "r²SCAN+rVV10": 4.33}, {"member": "5.2 on each nm²", "rev-vdW-DF2": 3.77, "RPBE": 3.81, "BEEF-vdW": 3.71, "r²SCAN+rVV10": 3.75}, {"member": "10.5 on each nm²", "rev-vdW-DF2": 3.3, "RPBE": 3.35, "BEEF-vdW": 3.24, "r²SCAN+rVV10": 3.3}, {"member": "15.7 on each nm²", "rev-vdW-DF2": 2.74, "RPBE": 2.74, "BEEF-vdW": 2.72, "r²SCAN+rVV10": 2.85}], "agreement": {"margin": 0.05, "all methods": {"on_each_member's_sign": {"agree": 4, "disagree": 0}, "on_each_pair's_order": {"agree": 6, "disagree": 0}}, "RPBE against rev-vdW-DF2": {"on_each_member's_sign": {"agree": 4, "disagree": 0}, "on_each_pair's_order": {"agree": 6, "disagree": 0}, "mean_difference": 0.035, "mean_absolute_difference_as_percent_of_the_mean_size": 1.0, "mean_absolute_difference_in_changes_between_members_as_percent_of_their_mean_size": 3.2}, "BEEF-vdW against rev-vdW-DF2": {"on_each_member's_sign": {"agree": 4, "disagree": 0}, "on_each_pair's_order": {"agree": 6, "disagree": 0}, "mean_difference": -0.0475, "mean_absolute_difference_as_percent_of_the_mean_size": 1.4, "mean_absolute_difference_in_changes_between_members_as_percent_of_their_mean_size": 2.6}, "r²SCAN+rVV10 against rev-vdW-DF2": {"on_each_member's_sign": {"agree": 4, "disagree": 0}, "on_each_pair's_order": {"agree": 6, "disagree": 0}, "mean_difference": 0.0475, "mean_absolute_difference_as_percent_of_the_mean_size": 1.6, "mean_absolute_difference_in_changes_between_members_as_percent_of_their_mean_size": 9.9}}}, {"quantity": "the barrier from the face to the shallow state, in eV", "methods_and_checks": ["Plane-wave PAW DFT in VASP 6.6.1, with its usual datasets at 450 eV. rev-vdW-DF2 made the structures, from the proposals of the learned potential PET-MAD. RPBE, BEEF-vdW and r²SCAN+rVV10 are single points on those, with all lengths scaled to each one's own lattice. The face is an ideal one, in a small cell with no other defect, and energies are electronic unless they say otherwise. The shallow zone is the first 2 to 3 Å under the face, and the deep one the next as many. The values are for one atom going under, while any others stay on the face. Our check against measurements, mostly quoted ones, had only lone atoms in pure metals, with no halogen and only two on a lattice site. It added the interstitials' zero-point energies. For the deepest H's energy against the enthalpy of solution in the bulk, in 14 cases (H), rev-vdW-DF2 was off by a mean 0.11 eV (24% of their mean size), and by 21% in the changes between them, which met our mark. The first figure is 42% in RPBE, 52% in BEEF-vdW and 23% in r²SCAN+rVV10. For the face's state against the deepest, beside the enthalpy of segregation, in 15 cases (C, S, Si and H), rev-vdW-DF2 was off by a mean 0.29 eV (23% of their mean size), and by 56% in the changes between them, which missed our mark. The first figure is 25% in RPBE, 25% in BEEF-vdW and 30% in r²SCAN+rVV10. Those on a lattice site were off by 0.70 eV (50%) and 0.75 eV (79%), against measurements that we had marked beforehand as weak. For the barriers against measured ones, most of which are of diffusion in the bulk and were set beside the inner hop's, in 15 cases (C, H, N and O), rev-vdW-DF2 was off by a mean 0.24 eV (18% of their mean size), and by 34% in the changes between them, which missed our mark. The first figure is 17% in RPBE, 19% in BEEF-vdW and 19% in r²SCAN+rVV10."], "members": [{"member": "1.7 on each nm²", "rev-vdW-DF2": 4.06, "RPBE": 4.1, "BEEF-vdW": 3.91, "r²SCAN+rVV10": 4.14}, {"member": "5.2 on each nm²", "rev-vdW-DF2": 3.9, "RPBE": 3.96, "BEEF-vdW": 3.75, "r²SCAN+rVV10": 3.91}, {"member": "10.5 on each nm²", "rev-vdW-DF2": 3.88, "RPBE": 3.88, "BEEF-vdW": 3.63, "r²SCAN+rVV10": 3.89}, {"member": "15.7 on each nm²", "rev-vdW-DF2": 4.79, "RPBE": 4.73, "BEEF-vdW": 4.63, "r²SCAN+rVV10": 5.08}], "agreement": {"margin": 0.05, "all methods": {"on_each_member's_sign": {"agree": 4, "disagree": 0}, "on_each_pair's_order": {"agree": 5, "disagree": 0, "too_close_to_tell": 1}}, "RPBE against rev-vdW-DF2": {"on_each_member's_sign": {"agree": 4, "disagree": 0}, "on_each_pair's_order": {"agree": 5, "disagree": 0, "too_close_to_tell": 1}, "mean_difference": 0.01, "mean_absolute_difference_as_percent_of_the_mean_size": 1.0, "mean_absolute_difference_in_changes_between_members_as_percent_of_their_mean_size": 13.8}, "BEEF-vdW against rev-vdW-DF2": {"on_each_member's_sign": {"agree": 4, "disagree": 0}, "on_each_pair's_order": {"agree": 5, "disagree": 0, "too_close_to_tell": 1}, "mean_difference": -0.177, "mean_absolute_difference_as_percent_of_the_mean_size": 4.3, "mean_absolute_difference_in_changes_between_members_as_percent_of_their_mean_size": 10.7}, "r²SCAN+rVV10 against rev-vdW-DF2": {"on_each_member's_sign": {"agree": 4, "disagree": 0}, "on_each_pair's_order": {"agree": 5, "disagree": 0, "too_close_to_tell": 1}, "mean_difference": 0.0975, "mean_absolute_difference_as_percent_of_the_mean_size": 2.3, "mean_absolute_difference_in_changes_between_members_as_percent_of_their_mean_size": 31.5}}}, {"quantity": "the barrier from the shallow state to the deep state, in eV", "methods_and_checks": ["Plane-wave PAW DFT in VASP 6.6.1, with its usual datasets at 450 eV. rev-vdW-DF2 made the structures, from the proposals of the learned potential PET-MAD. RPBE, BEEF-vdW and r²SCAN+rVV10 are single points on those, with all lengths scaled to each one's own lattice. The face is an ideal one, in a small cell with no other defect, and energies are electronic unless they say otherwise. The shallow zone is the first 2 to 3 Å under the face, and the deep one the next as many. The values are for one atom going under, while any others stay on the face. Our check against measurements, mostly quoted ones, had only lone atoms in pure metals, with no halogen and only two on a lattice site. It added the interstitials' zero-point energies. For the deepest H's energy against the enthalpy of solution in the bulk, in 14 cases (H), rev-vdW-DF2 was off by a mean 0.11 eV (24% of their mean size), and by 21% in the changes between them, which met our mark. The first figure is 42% in RPBE, 52% in BEEF-vdW and 23% in r²SCAN+rVV10. For the face's state against the deepest, beside the enthalpy of segregation, in 15 cases (C, S, Si and H), rev-vdW-DF2 was off by a mean 0.29 eV (23% of their mean size), and by 56% in the changes between them, which missed our mark. The first figure is 25% in RPBE, 25% in BEEF-vdW and 30% in r²SCAN+rVV10. Those on a lattice site were off by 0.70 eV (50%) and 0.75 eV (79%), against measurements that we had marked beforehand as weak. For the barriers against measured ones, most of which are of diffusion in the bulk and were set beside the inner hop's, in 15 cases (C, H, N and O), rev-vdW-DF2 was off by a mean 0.24 eV (18% of their mean size), and by 34% in the changes between them, which missed our mark. The first figure is 17% in RPBE, 19% in BEEF-vdW and 19% in r²SCAN+rVV10."], "members": [{"member": "1.7 on each nm²", "rev-vdW-DF2": 2.61, "RPBE": 2.46, "BEEF-vdW": 2.5, "r²SCAN+rVV10": 2.76}, {"member": "5.2 on each nm²", "rev-vdW-DF2": 2.13, "RPBE": 2.0, "BEEF-vdW": 2.02, "r²SCAN+rVV10": 2.22}, {"member": "10.5 on each nm²", "rev-vdW-DF2": 2.1, "RPBE": 2.0, "BEEF-vdW": 1.98, "r²SCAN+rVV10": 2.24}, {"member": "15.7 on each nm²", "rev-vdW-DF2": 1.69, "RPBE": 1.54, "BEEF-vdW": 1.55, "r²SCAN+rVV10": 1.75}], "agreement": {"margin": 0.05, "all methods": {"on_each_member's_sign": {"agree": 4, "disagree": 0}, "on_each_pair's_order": {"agree": 5, "disagree": 0, "too_close_to_tell": 1}}, "RPBE against rev-vdW-DF2": {"on_each_member's_sign": {"agree": 4, "disagree": 0}, "on_each_pair's_order": {"agree": 5, "disagree": 0, "too_close_to_tell": 1}, "mean_difference": -0.132, "mean_absolute_difference_as_percent_of_the_mean_size": 6.2, "mean_absolute_difference_in_changes_between_members_as_percent_of_their_mean_size": 6.1}, "BEEF-vdW against rev-vdW-DF2": {"on_each_member's_sign": {"agree": 4, "disagree": 0}, "on_each_pair's_order": {"agree": 5, "disagree": 0, "too_close_to_tell": 1}, "mean_difference": -0.12, "mean_absolute_difference_as_percent_of_the_mean_size": 5.6, "mean_absolute_difference_in_changes_between_members_as_percent_of_their_mean_size": 3.6}, "r²SCAN+rVV10 against rev-vdW-DF2": {"on_each_member's_sign": {"agree": 4, "disagree": 0}, "on_each_pair's_order": {"agree": 5, "disagree": 0, "too_close_to_tell": 1}, "mean_difference": 0.11, "mean_absolute_difference_as_percent_of_the_mean_size": 5.2, "mean_absolute_difference_in_changes_between_members_as_percent_of_their_mean_size": 11.5}}}]}